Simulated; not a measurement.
{"formula": "Ir", "space_group": "R-3m", "property": "Mössbauer parameters", "of": {"nucleus": "193Ir"}, "method": {"name": "r²SCAN", "program": "dft", "known_error": "These runs use's own PAW data, which differ from the ground state's."}, "notes": ["Spin–orbit coupling is left out, which can move the gradients at and beside Ir. In our tests it moved some heavy elements' by next to nothing, and Bi's in Bi₂Se₃ by over half."], "caution": "The crystal's structure or ground state is in some doubt; see the notes after the results.", "values": {"sites": {"Ir1": {"isomer_shift_mm_per_s": 0.0, "quadrupole_splitting_mm_per_s": 0.57, "Vzz_1e21_V_per_m2": 3.68, "asymmetry": 0, "Vzz_axis": "along c"}, "Ir2": {"isomer_shift_mm_per_s": -0.04, "quadrupole_splitting_mm_per_s": -0.13, "Vzz_1e21_V_per_m2": -0.83, "asymmetry": 0, "Vzz_axis": "along c"}}, "mean_isomer_shift_mm_per_s": -0.03}, "structure": {"cell": {"a": 2.721, "c": 19.992}, "sites": [["Ir", "3a", 0, 0, 0], ["Ir", "6c", 0, 0, 0.2231]], "relaxed_in": "r²SCAN", "starting_structure": "a calculated one from the Open Quantum Materials Database"}, "ground_state": {"method": "r²SCAN", "program": "dft", "energy_above_hull_meV_per_atom": 57, "magnetic_order": "none"}, "notes_on_the_results": {"notes": ["The parameters are for atoms at rest. Velocities are for the γ ray of 73 keV. The splitting has the sign of eQVzz, for the ground level's tabulated quadrupole moment Q of +751 mb (Stone, IAEA, INDC(NDS)-0833, 2021). A site's number counts its element's sites in the structure's order.", "By Löwdin's projections in the DFT code, Ir1's d orbitals hold 7.84 electrons, and dxy + dx²−y² − (dxz + dyz)/2 − dz² is +0.05, with z along the axis of Vzz; Ir2's d orbitals hold 7.86 electrons, and dxy + dx²−y² − (dxz + dyz)/2 − dz² is −0.01, with z along the axis of Vzz. These counts move charge from anions to cations, so they compare only between sites with like neighbours, and to about 0.03 electron. A positive imbalance makes Vzz more positive, but uneven p orbitals, which aren't counted, often outweigh it.", "The isomer shift is against Ir metal, from the density at the nucleus by a straight line that is fitted to the measured shifts of 7 sites. So few sites make the known error itself unsure, and five of them are complex ions, which we calculated in salts of our own choice.", "The remaining notes are on the crystal's structure and ground state.", "Another structure of this formula, a measured one (COD 9008470) in space group Fm-3m, lies 57 meV per atom below the crystal."]}, "run_times": {"this_property": ["r²SCAN single point with electric field gradients (3 atoms, 26,136 k-points): 79 s on 4 vCPUs (Intel Xeon).", "r²SCAN single point with electric field gradients on a coarser k-mesh as a check (3 atoms, 10,800 k-points): 22 s on 4 vCPUs (Intel Xeon).", "r²SCAN single point (3 atoms, 5,776 k-points): 22 s on 4 vCPUs (AMD EPYC).", "Together these used 8.2 vCPU-minutes."]}}